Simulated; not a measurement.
{"formula": "AlSBr", "space_group": "C2/m", "property": "electric field gradients and quadrupole couplings", "method": {"name": "r²SCAN+rVV10", "program": "dft", "known_error": "In our tests on 74 crystals, 83 quadrupole couplings of various elements lay typically 10% from the measured ones, and within 25% four times in five, though small ones can be far off."}, "notes": ["The gradients are for atoms at rest. Vzz is the tensor's principal value of largest size. A coupling is the size of eQVzz/h, for the isotope's tabulated quadrupole moment Q (Stone, IAEA, INDC(NDS)-0833, 2021).", "The remaining notes are on the crystal's structure and ground state.", "The gap in r²SCAN+rVV10 is typically 20 to 30% too narrow, by our tests."], "caution": "Some of these results are doubtful; see the notes after them.", "structure": {"cell": {"a": 14.005, "b": 3.695, "c": 6.666, "beta": 115.66}, "sites": [["Al", "4i", 0.1744, 0, 0.0446], ["S", "4i", 0.3577, 0, 0.1791], ["Br", "4i", 0.1122, 0, 0.3046]], "relaxed_in": "r²SCAN+rVV10", "starting_structure": "a calculated one from the Alexandria database"}, "values": {"sites": {"Al": {"Vzz_1e21_V_per_m2": -1.48, "asymmetry": 0.99, "isotope": "27Al", "quadrupole_coupling_size_MHz": 5.24, "highest_NQR_line_MHz": 1.39}, "S": {"Vzz_1e21_V_per_m2": -3.81, "asymmetry": 0.92, "isotope": "33S", "quadrupole_coupling_size_MHz": 6.39, "highest_NQR_line_MHz": 3.62}, "Br": {"Vzz_1e21_V_per_m2": 31.6, "asymmetry": 0.2, "Vzz_axis": "towards a neighbouring Al", "isotope": "79Br", "quadrupole_coupling_size_MHz": 236, "highest_NQR_line_MHz": 119}}}, "ground_state": {"method": "r²SCAN+rVV10", "program": "dft", "energy_above_hull_meV_per_atom": 15, "magnetic_order": "none"}, "notes_on_the_results": {"notes": ["By Löwdin's projections, Br's p orbital along the axis of Vzz holds 1.60 electrons, and the two across it 1.88 each on average. These counts move charge from anions to cations, so they compare only between sites with like neighbours, and to about 0.03 electron. In our tests such counts followed large changes of a gradient, but not always those of about 10%.", "Where the asymmetry is near 1, Vzz's sign and axis say little.", "The remaining notes are on the crystal's structure and ground state.", "The crystal lies 15 meV per atom above another structure of this formula, one from Alexandria in space group Pca2_1."]}, "run_times": {"this_property": ["r²SCAN+rVV10 single point with electric field gradients (6 atoms, 240 k-points): 18 s on 4 vCPUs (Intel Xeon).", "r²SCAN+rVV10 single point (6 atoms, 240 k-points): 14 s on 4 vCPUs (Intel Xeon).", "Together these used 2.1 vCPU-minutes."]}}